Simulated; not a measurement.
{"formula": "Cu4AuZn3", "space_group": "Pmma", "property": "plasma frequency and Fermi velocity", "method": {"name": "r²SCAN", "program": "The DFT code and BoltzTraP2 26.3.1", "known_error": "In our tests on 28 metals, its plasma frequencies missed the measured ones by 13% in the median and were mostly too high, most of all in the magnets Fe and FeSn, at 1.7 and 2.6 times the measured."}, "notes": ["BoltzTraP2 interpolated the bands from 7854 irreducible k-points. The sums over the Fermi surface are at 300 K, without spin–orbit coupling. The plasma frequency is Drude's, unscreened. All electrons are taken to have one mean free path λ, which isn't calculated. Correlations that make electrons heavier are left out."], "structure": {"cell": {"a": 8.559, "b": 5.499, "c": 4.43}, "sites": [["Cu", "4g", 0, 0.2627, 0], ["Cu", "4k", 0.25, 0.2624, 0.3577], ["Au", "2c", 0, 0, 0.5], ["Zn", "2d", 0, 0.5, 0.5], ["Zn", "2e", 0.25, 0, 0.8799], ["Zn", "2f", 0.25, 0.5, 0.8668]], "relaxed_in": "r²SCAN", "starting_structure": "a calculated one from the Alexandria database"}, "values": {"plasma_frequency_eV": 7.31, "rms_fermi_velocity_1e5_m_per_s": 9.97, "resistivity_times_mean_free_path_1e-16_ohm_m2": 9.58, "lowest_plasma_frequency_eV": 7.04, "highest_plasma_frequency_eV": 7.46, "resistivity_times_mean_free_path_along_best_axis_1e-16_ohm_m2": 9.07, "resistivity_times_mean_free_path_along_worst_axis_1e-16_ohm_m2": 10.4}, "ground_state": {"method": "r²SCAN", "program": "dft", "energy_above_hull_meV_per_atom": 19, "magnetic_order": "none"}, "notes_on_the_results": {"notes": ["The plasma frequency is 7.46 eV along c, 7.40 along b and 7.04 along a, with a root mean square of 7.31. On their own k-mesh, these sums have 0.27 states per eV and atom at the Fermi level.", "The resistivity times λ is 9.07 × 10⁻¹⁶ Ω m² along c, 9.38 along b and 10.4 along a, with a harmonic mean of 9.58."]}, "run_times": {"this_property": ["r²SCAN single point with band energies, 27 runs (16 atoms, 224 k-points): from 16 s (bands at 72 k-points) to 63 s (bands at 654 k-points) on 16 vCPUs, summing to 16 min.", "BoltzTraP2, band interpolation and Boltzmann transport, 5 runs (16 atoms, 10 bands): from 14 s (72 irreducible k-points) to 66 s (2,880 irreducible k-points) on 4 vCPUs (AMD EPYC), summing to 2.3 min.", "BoltzTraP2, band interpolation and Boltzmann transport (16 atoms, 10 bands, 7,854 irreducible k-points): 3.3 min on 32 vCPUs (AMD EPYC).", "Together these used 6.1 vCPU-hours."]}}